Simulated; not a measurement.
{"formula": "Y2Hf4In3N3", "space_group": "C2/c", "property": "relaxed structure and formation energy", "method": {"name": "r²SCAN", "program": "dft", "known_error": "On compounds other than oxides and halides in our tests, it missed measured formation enthalpies by 0.06 eV per atom and volumes by 1.6% on average. Its competing phases and elements may have used any of our builds. Put on one zero, their energies agreed within 0.13 meV per atom in nine of ten, but about one magnetic run in fifty ended in another state."}, "notes": ["A learned potential took the relaxation's first steps, and DFT finished it. No distortion of lower symmetry was looked for, except any that an order of spins or orbitals brings, so the crystal may be unstable against one.", "The values with spin–orbit coupling rest on a further run, with no atom moved. All the others leave it out.", "The hull is built from a list of measured and predicted phases of these elements, in the same method. Most of those were relaxed by a learned potential and then loosely by DFT, which in a few left the potential's cell as it was.", "In our tests the cohesive energies of 22 transition metals missed by 0.4 eV per atom on average, and a compound carries its elements' errors in proportion.", "The states at the Fermi level are averaged over about 0.1 eV.", "A label such as Hf1 counts that element's sites, in the structure's order.", "Our list of phases has no other structure of this formula, so none was compared."], "values": {"formation_energy_eV_per_atom": -1.189, "energy_above_hull_meV_per_atom": 60, "cohesive_energy_eV_per_atom": 5.79, "band_gap_eV": 0.0, "states_at_fermi_level_per_eV_per_atom": 0.31, "unenhanced_sommerfeld_coefficient_mJ_per_K2_per_mol_of_atoms": 0.73, "density_g_per_cm3": 9.84, "volume_Å3_per_atom": 17.98, "magnetic_order": "none", "formation_energy_with_spin_orbit_eV_per_atom": -1.191, "band_gap_with_spin_orbit_eV": 0.0, "states_at_fermi_level_with_spin_orbit_per_eV_per_atom": 0.31, "dimensions_of_bonding": 3, "is_polar": false, "nearest_neighbours_Å": {"Hf–N": 2.22, "Y–N": 2.46, "In–In": 3.02}, "neighbours": {"Y": "3 N at 2.46 Å, 8 Hf at 3.21 to 3.44 Å, 3 In (1 at 3.28, 1 at 3.30 and 1 at 3.31 Å) and 1 Y at 3.47 Å", "Hf1 and Hf2": "3 N at 2.22 to 2.25 Å, 5 Hf at 3.00 to 3.42 Å, 3 In at 3.06 to 3.09 Å and 4 Y at 3.21 to 3.44 Å", "In1 and In2": "4 In at 3.02 to 3.03 Å, 4 Hf at 3.06 to 3.09 Å and 2 Y at 3.28 to 3.31 Å", "N1 and N2": "4 Hf at 2.22 to 2.25 Å and 2 Y at 2.46 Å [NHf₄Y₂ octahedron, angles 84 to 100°]"}, "lowest_mixture_of_other_formulas": [{"formula": "Hf3N2", "space_group": "R-3m", "share_of_atoms": 0.417, "formation_energy_eV_per_atom": -1.608, "structure_is_from": "the Materials Project"}, {"formula": "Y3In5", "space_group": "Pnma", "share_of_atoms": 0.333, "formation_energy_eV_per_atom": -0.621, "structure_is_from": "the Materials Project"}, {"formula": "HfN", "space_group": "P6_3/mmc", "share_of_atoms": 0.167, "formation_energy_eV_per_atom": -1.918, "structure_is_from": "OQMD"}, {"formula": "YIn", "space_group": "Cmcm", "share_of_atoms": 0.083, "formation_energy_eV_per_atom": -0.621, "structure_is_by_analogy": true}], "energy_above_that_mixture_meV_per_atom": 60}, "structure": {"cell": {"a": 10.117, "b": 5.84, "c": 14.993, "beta": 103.06}, "sites": [["Y", "8f", 0.0467, 0.0806, 0.9], ["Hf", "8f", 0.1086, 0.4073, 0.0768], ["Hf", "8f", 0.229, 0.4209, 0.4232], ["In", "4e", 0, 0.4948, 0.25], ["In", "8f", 0.2116, 0.1273, 0.2515], ["N", "4c", 0.25, 0.25, 0], ["N", "8f", 0.0865, 0.2591, 0.5]], "relaxed_in": "r²SCAN", "before_relaxation": {"source": "a calculated one from the Open Quantum Materials Database", "space_group": "C2/c", "cell": {"a": 10.124, "b": 5.845, "c": 15.066, "beta": 103.03}, "sites": [["Y", "8f", 0.0469, 0.0807, 0.9011], ["Hf", "8f", 0.1089, 0.4077, 0.0769], ["Hf", "8f", 0.2286, 0.4211, 0.4231], ["In", "4e", 0, 0.5112, 0.25], ["In", "8f", 0.2038, 0.1201, 0.2517], ["N", "4c", 0.25, 0.25, 0], ["N", "8f", 0.0869, 0.2604, 0.5]]}}, "notes_on_the_results": {"notes": ["Through its 3 N, Y shares edges with 1 Y and 2 Hf, and corners with 1 Y (Y–N–Y 180°) and 8 Hf. Through its 3 N, each Hf shares edges with 1 Y and 2 Hf, and corners with 4 Y and 5 Hf (Hf–N–Hf 95 to 180°). That count leaves out In.", "The formation energy is relative to hcp Y (ferromagnetic in r²SCAN, unlike the real metal; the moments lower that metal by about 40 meV per Y atom), hcp Hf, tetragonal In and N₂ molecules.", "The HfN in the mixture lies 39 meV per atom below a measured form, which is in space group Fm-3m (COD 1539063).", "The YIn in the mixture lies 17 meV per atom below a measured form, which is in space group Pm-3m (COD 1539397).", "No lower state came from starting with parallel spins."]}, "run_times": {"relaxation_and_ground_state": ["The learned potential PET-MAD, first guess at the structure, which DFT may not use (24 atoms): 14 s on 4 vCPUs (AMD EPYC).", "r²SCAN single point (24 atoms, 24 k-points, spin-polarised): 72 s on 4 vCPUs (Intel Xeon).", "r²SCAN single point, 4 runs (24 atoms): from 11 s (72 k-points, light settings) to 56 s (225 k-points) on 16 vCPUs (Intel Xeon), summing to 2.2 min.", "r²SCAN relaxation (24 atoms, 98 k-points, 6 steps): 60 s on 16 vCPUs (Intel Xeon).", "r²SCAN single point with band energies (24 atoms, 120 k-points, bands at 164 k-points): 2.2 min on 16 vCPUs (Intel Xeon).", "r²SCAN single point with density of states (24 atoms, 50 k-points, 400-point k-mesh for the density of states): 78 s on 16 vCPUs (Intel Xeon).", "r²SCAN+SOC single point with density of states (24 atoms, 50 k-points, 400-point k-mesh for the density of states): 2.1 min on 16 vCPUs (Intel Xeon).", "Together these used 2.4 vCPU-hours."]}}